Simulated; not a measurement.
{"formula": "Cu2HgSiSe4", "space_group": "Pmn2_1", "property": "point defect", "of": {"defect": "Cr on Cu's site"}, "method": {"name": "DD-RSH-CAM supercell at one k-point, with the atoms held where r²SCAN left them after a search in PBEsol, and corrected for its size", "program": "Our DFT code for the hybrid's energies, with VASP 6.6.1 for the search and the defect's orbitals, our DFT code for the band gap and the permittivities, and pydefect 0.10.1 for the correction", "known_error": "Only four levels of V to Ni in semiconductors were checked, which were 0.5 eV from measured ones on average and up to 1.2. Those checks against measurement, and any on this hybrid's levels in the notes, took its energies from VASP, and weren't repeated with our DFT code's, which are used here."}, "notes": ["Those differ slightly, which adds to the error of any difference between the runs, and can by itself fail a check.", "Charges from +5 to −1 were calculated, in a supercell of 48 atoms whose images lie 9.5 Å apart. There, at one mean-value k-point, away from Γ, VASP relaxed 37 defect structures with PBEsol, and then, with r²SCAN, the best at each charge that the defect held. A relaxation stops, often at its first step in the second functional, once it is predicted to gain under 4 meV more in the first or 8 meV in the second, and that gain is counted. One that runs out of steps may have up to 50 meV left. The size correction (after Kumagai and Oba) uses a static permittivity of 11.8 to 17.4 by axis, from our DFT code's perturbation theory with r²SCAN. That functional gives this crystal a direct gap of only 0.30 eV, so the permittivity is a rough one, from a coarse k-mesh that avoids the points of high symmetry.", "Where Cr has a partly filled d or f shell, its levels are less sure, since its structures and spins are r²SCAN's, and a hybrid too can misplace such a shell.", "Only the nearest neighbours are listed, so longer bonds may be left out.", "The remaining notes are on the crystal's structure and ground state.", "The ground state's two gaps alone don't show whether spin–orbit coupling has inverted the bands.", "r²SCAN puts Cu's and Ag's filled d levels too high, so such a compound's gap is typically 0.6 to 1.1 eV too narrow, and can close."], "structure": {"cell": {"a": 8.035, "b": 6.81, "c": 6.589}, "sites": [["Cu", "4b", 0.2517, 0.1738, 0], ["Hg", "2a", 0, 0.6493, 0.002], ["Si", "2a", 0, 0.3214, 0.4939], ["Se", "2a", 0, 0.2886, 0.8426], ["Se", "2a", 0, 0.6492, 0.4066], ["Se", "4b", 0.2268, 0.1574, 0.3642]], "relaxed_in": "r²SCAN", "starting_structure": "a calculated one from the Materials Project"}, "values": {"host_band_gap_eV": 1.45, "stable_charges": [1, 0], "transition_levels": [{"charges": "+1/0", "above_valence_band_eV": 1.34, "below_conduction_band_eV": 0.11}]}, "ground_state": {"method": "r²SCAN", "program": "our DFT code", "energy_above_hull_meV_per_atom": 0, "magnetic_order": "none"}, "notes_on_the_results": {"notes": ["VASP then ran DD-RSH-CAM on three of the defect's structures and on the perfect cell, with the atoms held. Those are the states that were stable in r²SCAN or might become so, and the hybrid hasn't tested any other charge. The valence-band top is the perfect cell's highest level, moved by r²SCAN's step from its k-point to the true top, and the gap of 1.4 eV is DD-RSH-CAM's by our DFT code. These values leave out spin–orbit coupling, which narrows the ground state's gap by 0.02 eV. DD-RSH-CAM's share of exact exchange falls from 100% at short range to 10% at long range, which is the inverse of the crystal's electronic permittivity, and is half way between at 0.4 Å. In our tests DD-RSH-CAM gives Cu₂O its measured gap, but makes those of CuCl, CuBr and CuI 0.5 to 0.8 eV too wide. Our DFT code then ran each of VASP's DD-RSH-CAM supercells again, with its own PAW files, starting from VASP's spins, and sought no other spin. The hybrid's energies and forces, the potentials for its size corrections and the perfect cell's levels are all our DFT code's. VASP's runs give only the shapes and heights of the defect's orbitals, which decide whether a state counts, and the atoms' shares of the spin.", "As the Fermi level rises through the gap, the defect's charge goes from +1 to 0. (+1/0) lies 1.34 eV above the valence-band top and 0.11 eV below the conduction-band bottom. No negative state was found to be stable in the gap.", "Counting from the valence-band top, the study from r²SCAN's energies, in HSE06's gap of 1.0 eV, has (+1/0) at 0.80 eV. That puts (+1/0) 0.25 eV below HSE06's conduction-band bottom.", "At a charge of +1, with four unpaired electrons and 96% of the atoms' spin on one Cr, it has 4 Se at 2.50 to 2.54 Å, where Cu had 4 Se at 2.40 to 2.43 Å. At a charge of 0, with five unpaired electrons and 94% of the atoms' spin on one Cr, it has 4 Se at 2.51 to 2.55 Å, where Cu had 4 Se at 2.40 to 2.43 Å.", "In DD-RSH-CAM some of the charge is in a band at a charge of +2, so that state is left out."]}, "run_times": {"this_property": ["Our DFT code, r²SCAN DFPT permittivity and Born charges with their ground state (16 atoms, 120 k-points, further k-points of its own for the field's response): 2.0 min on 16 vCPUs (AMD EPYC).", "Our DFT code, RPA@r²SCAN dielectric matrix at one q-point with its ground state (16 atoms, 2 k-points, 1,504 empty bands, 150 eV screening cutoff): 35 s on 16 vCPUs (AMD EPYC).", "Our DFT code, DD-RSH-CAM single point (16 atoms, 54 k-points): 5.5 min on 16 vCPUs (AMD EPYC).", "Our DFT code, DD-RSH-CAM's screened stand-in single point with band energies (16 atoms, 54 k-points, bands at 1 k-point): 3.6 min on 16 vCPUs (AMD EPYC).", "Our DFT code, HSE06 single point with band energies (16 atoms, 54 k-points, bands at 1 k-point): 3.5 min on 16 vCPUs (AMD EPYC).", "Our DFT code, r²SCAN single point with band energies (16 atoms, 54 k-points, bands at 4 k-points): 27 s on 4 vCPUs (AMD EPYC).", "Our DFT code, r²SCAN DFPT permittivity and Born charges with their ground state (16 atoms, 36 k-points): 6.0 min on 16 vCPUs (AMD EPYC).", "Our DFT code, r²SCAN DFPT Γ-point phonons with their ground state (16 atoms, 36 k-points): 62 min on 16 vCPUs (AMD EPYC).", "pydefect, finite-size charge corrections, 41 runs: 2 to 6 s each on 4 vCPUs, summing to 1.7 min.", "Our DFT code, DD-RSH-CAM single point of a supercell, 4 runs (48 atoms, 1 k-point): from 7.3 min to 33 min (spin-polarised) on 4 vCPUs (Intel Xeon), summing to 85 min.", "Its runs, timed or not, include those on the perfect crystal, and the semilocal search for the defect's structures."]}}